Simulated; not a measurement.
{"material": "amorphous TeO₂", "defect": "Si in place of Te", "method": "These results are calculated by density functional theory, in the hybrid HSE06 unless a key names another functional. The film is modelled by 6 periodic cells, with no surface, which were chosen from 8 for a low energy and a wide gap. First the learned potential PET-MAD-S 1.6 quenched them from the melt at about 50 K/ps, with springs to keep hot anions from pairing. r²SCAN then aged each by keeping whichever of over 100 local disturbances lowered it, and r²SCAN+rVV10 relaxed it to zero stress. Plain r²SCAN then relaxed its atoms once more. Each site is a random Te atom of a cell. The film only relaxes about the defect, and isn't melted or annealed with it, so an impurity that was there during growth may be bonded otherwise. Our plane-wave PAW DFT code relaxed each charge at fixed volume and spin, first in r²SCAN (500 eV) from distorted starts and from the neighbouring charges' structures, and then in HSE06 (450 eV) from the best of those, at Γ. Spin–orbit coupling and zero-point motion are left out. Charged cells have Kumagai and Oba's correction, and vertical levels that of Gake et al., both in our own code, with the film's dielectric constants from perturbation theory in r²SCAN, at Γ in one to three of its cells.", "known_error": "In our tests, mostly on vacancies, H and main-group guests in oxides and nitrides, a site's thermodynamic level in HSE06 moved by 0.05 eV in VASP at the same structures (root mean square), by 0.2 in a cell four times as large, and by 0.2 with 60% more starts, which moved a mean of six sites by 0.1. Most hardly moved, and a few by 1 eV or more. Those starts moved HSE06's vertical levels by 0.4 eV, and formation energies in both HSE06 and r²SCAN by 0.2, apart from two sites in Si₃N₄. Where we compared them, HSE06's gaps of such cells lay from about 1.5 eV under measured ones (SiO₂ and AlN) to about 1 over (Nb₂O₅), so whether a level near an edge is in a real film's gap isn't settled.", "check_against_measurements": "In HSE06, eleven vertical levels in amorphous oxides were 0.9 eV from measured absorption, photoemission and detrapping energies (root mean square), which misses our bar of 0.6, though an absorption also has the attraction that these leave out. The error in a change was 1.2 eV, against 2.1 for predicting none. HSE06's thermodynamic levels in two silicate glasses failed against redox potentials in melts: under 80% of pairs were in order, and changes were worse than predicting none. A melt compensates each charge and these cells don't, and the errors follow the defect's charge, by about 1 eV for each unit.", "definitions": "A level is the Fermi level at which two relaxed charges are equal in energy, whatever barrier lies between them. A vertical level keeps the atoms of its first charge, and has no attraction between electron and hole. Each method's edges are its own highest filled and lowest empty levels of the same cell with nothing added. They can be tail states, and they and the film's own traps can lie on the miscoordinated atoms that a fast quench leaves. U is the level at which a charge gains an electron less that at which it loses one. It is given only at sites where every carrier is on or beside the defect, and the spin on the Si changes in both steps with no bond between anions made or broken, so its mean needn't be the difference of the mean levels. A carrier counts as spread if under about half of it lies in a sphere of 15 atoms' volume. So small a cell can't hold a shallow, hydrogen-like state. A state with no unpaired electron is spin-restricted. Each method has its own state of each charge, which is the lowest that it found, except that one with a spread carrier has to be 0.7 eV lower to count, and one with a carrier trapped elsewhere 0.5 eV. Charges that weren't tried can be lower, as the film itself can trap further carriers. A bond is any contact within 0.45 Å of the covalent radii's sum that no third atom bridges at over 80°. Formation energies have the Fermi level at the method's own valence edge, and exchange atoms with Si and trigonal Te. They leave out what the glass itself gained, where undoing the defect shows a gain. If the Si held all the change, its formal valence would be the charge plus 4. An atom's spin or share is that in its Voronoi cell.", "charges_tried": ["+1", "0", "−1", "−2"], "site": "3 of 6", "place_angstrom": [6.46, 3.32, 9.58], "bonds_of_the_Te_that_was_there_in_r2scan": "O at 1.91, O at 1.92, O at 2.08, O at 2.16 Å", "the_host_cells_atoms_by_number_of_bonds_in_r2scan": {"O": {"1": 4, "2": 59, "3": 5}, "Te": {"3": 6, "4": 21, "5": 7}}, "structure_before_relaxing_made_from_the_r2scan_host": {"lattice_angstrom": [[11.689, 0.413, 0.108], [0.408, 12.159, -0.186], [0.103, -0.189, 11.283]], "positions_angstrom": {"O1": [3.26, 4.94, 6.33], "O2": [4.18, 8.96, 10.59], "O3": [10.74, 4.18, 10.02], "O4": [5.55, 7.62, 1.23], "O5": [5.64, 3.93, 7.05], "O6": [0.35, 11.66, 9.03], "O7": [6.47, 4.13, 11.32], "O8": [8.82, 3.0, 3.57], "O9": [9.01, 12.42, 3.95], "O10": [1.46, 7.11, 0.15], "O11": [7.77, 5.45, 6.95], "O12": [10.88, 8.06, 4.29], "O13": [7.81, 9.71, 9.44], "O14": [1.95, 4.43, 10.61], "O15": [10.85, 7.01, 6.99], "O16": [8.89, 3.19, 0.95], "O17": [8.99, 0.51, 8.38], "O18": [0.44, 1.87, 5.2], "O19": [8.43, 5.95, 0.67], "O20": [6.99, 1.53, 10.5], "O21": [9.34, 10.75, 6.12], "O22": [8.94, 6.04, 4.64], "O23": [3.32, 7.07, 8.17], "O24": [5.22, 1.36, 7.02], "O25": [9.99, 0.0, 0.33], "O26": [1.69, 9.09, 3.88], "O27": [10.62, 7.76, 0.66], "O28": [4.15, 11.23, 5.41], "O29": [8.18, 9.56, 4.22], "O30": [6.61, 2.47, 1.99], "O31": [1.73, 1.72, 9.94], "O32": [3.09, 8.32, 1.69], "O33": [6.19, 5.41, 9.15], "O34": [1.6, 1.04, 2.68], "O35": [4.72, 3.92, 3.41], "O36": [8.31, 3.49, 9.14], "O37": [-0.43, -0.4, 6.59], "O38": [5.25, 12.32, 0.53], "O39": [4.53, 6.67, 3.9], "O40": [9.64, 10.31, 2.04], "O41": [8.12, 8.68, 0.53], "O42": [9.12, 7.38, 9.28], "O43": [6.41, 10.2, 6.38], "O44": [9.87, 3.98, 5.93], "O45": [3.16, 2.78, 8.02], "O46": [11.67, 6.57, 9.51], "O47": [6.04, 2.11, 4.54], "O48": [1.32, 6.47, 2.78], "O49": [2.12, 3.72, 2.27], "O50": [3.59, 11.19, 2.5], "O51": [4.33, 10.13, 8.07], "O52": [3.75, 5.55, 1.47], "O53": [4.48, 1.19, 9.74], "O54": [6.17, 12.07, 3.06], "O55": [6.7, 7.77, 7.94], "O56": [3.46, 1.34, 4.48], "O57": [1.02, 9.96, -0.29], "O58": [2.28, 9.59, 6.5], "O59": [5.37, 9.34, 3.53], "O60": [10.89, 2.61, 7.91], "O61": [13.44, 7.4, 5.84], "O62": [10.43, 5.86, 2.52], "O63": [10.73, 1.4, 2.59], "O64": [6.58, 7.69, 5.28], "O65": [7.82, 2.35, 6.4], "O66": [0.48, 2.58, 0.81], "O67": [7.73, 11.53, 0.38], "O68": [3.0, 11.38, 9.91], "Te69": [7.51, 4.32, 1.57], "Te70": [2.09, 5.96, 7.38], "Te71": [4.98, 1.97, 2.93], "Te72": [4.38, 9.57, 6.23], "Te73": [6.7, 0.92, 5.91], "Te74": [9.26, 10.42, 0.15], "Te75": [0.16, 5.71, -0.1], "Te76": [0.6, 11.78, -0.38], "Te77": [10.84, 6.19, 4.36], "Te78": [8.11, 4.29, 5.34], "Te79": [9.74, 10.68, 4.1], "Te80": [10.57, 11.31, 7.82], "Te81": [9.13, 7.36, 1.74], "Te82": [5.95, 5.99, 7.35], "Te83": [7.79, 8.96, 6.11], "Te84": [2.77, 12.04, 4.05], "Te85": [2.89, 9.55, 9.37], "Te86": [10.13, 6.02, 8.36], "Te87": [2.26, 3.03, 0.23], "Te88": [9.98, 2.54, 9.64], "Te89": [4.12, 3.04, 6.4], "Te90": [8.81, 1.54, 2.38], "Te91": [10.5, 1.92, 6.14], "Te92": [3.95, 7.2, 0.35], "Te93": [7.35, 7.98, 9.83], "Te94": [6.05, 7.59, 3.32], "Te95": [1.2, 8.15, 1.98], "Te96": [6.43, 12.06, 10.26], "Te97": [5.39, 10.77, 1.97], "Te98": [0.35, 2.43, 2.8], "Te99": [0.9, 8.7, 5.53], "Te100": [2.93, 0.85, 8.75], "Te101": [3.2, 5.15, 3.25], "Si102": [6.46, 3.32, 9.58]}}, "gap_in_hse06_ev": 3.94, "gap_in_r2scan_ev": 3.1, "levels": [{"charges": "+1/0", "above_valence_edge_in_hse06_ev": 0.93, "below_conduction_edge_in_hse06_ev": 3.01, "above_valence_edge_in_r2scan_ev": 0.42, "notes_on_hse06": ["Here a carrier lies mainly on the film's atoms beyond the defect's first neighbours at charge +1, in a trap that the film has anyway or that the defect made."]}, {"charges": "0/−1", "above_valence_edge_in_hse06_ev": 2.85, "below_conduction_edge_in_hse06_ev": 1.09, "above_valence_edge_in_r2scan_ev": 2.33, "notes_on_hse06": ["Here a carrier lies mainly on the film's atoms beyond the defect's first neighbours at charge −1, in a trap that the film has anyway or that the defect made."]}, {"charges": "−1/−2", "above_valence_edge_in_hse06_ev": 2.64, "below_conduction_edge_in_hse06_ev": 1.3, "above_valence_edge_in_r2scan_ev": 2.14, "notes_on_hse06": ["Here a carrier lies mainly on the film's atoms beyond the defect's first neighbours at charge −1 and −2, in a trap that the film has anyway or that the defect made."]}, {"charges": "0/−2", "above_valence_edge_in_hse06_ev": 2.74, "below_conduction_edge_in_hse06_ev": 1.2, "above_valence_edge_in_r2scan_ev": 2.23, "notes_on_hse06": ["Here a carrier lies mainly on the film's atoms beyond the defect's first neighbours at charge −2, in a trap that the film has anyway or that the defect made."]}], "states_in_hse06": [{"charge": "+1", "unpaired_electrons": 1, "carriers": "some trapped elsewhere in the film", "lowest_of_the_charges_tried_at_fermi_levels": "below 0.93 eV", "formation_energy_in_r2scan_ev": -5.29, "correction_included_in_hse06_ev": -0.04, "bonds_of_the_added_Si": "O at 1.62, O at 1.63, O at 1.63, O at 1.63 Å", "atoms_with_most_spin": [{"atom": "Te74", "spin": 0.3, "from_the_added_atom_angstrom": 5.6, "bonds": "O at 1.86, O at 1.91, O at 1.97, O at 2.01, O at 2.19 Å"}, {"atom": "O25", "spin": 0.23, "from_the_added_atom_angstrom": 4.9, "bonds": "Te at 1.98, Te at 2.01 Å"}, {"atom": "O41", "spin": 0.18, "from_the_added_atom_angstrom": 5.9, "bonds": "Te at 1.97, Te at 2.13, Te at 2.41 Å"}, {"atom": "O13", "spin": 0.12, "from_the_added_atom_angstrom": 5.4, "bonds": "Te at 1.87, Te at 2.19 Å"}], "other_minima": [{"uncorrected_energy_over_this_in_hse06_ev": 0.46, "unpaired_electrons": 1}], "unpaired_electrons_tried_in_either_method": [1], "starts": {"HSE06": 3, "r²SCAN": 14}, "largest_force_ev_per_angstrom": 0.023, "relaxed_positions_of_atoms_that_moved_over_0.15_angstrom": {"O1": [2.32, 4.66, 6.35], "O2": [4.27, 9.09, 10.63], "O3": [10.9, 4.13, 9.77], "O5": [5.16, 4.48, 6.53], "O6": [0.46, 11.72, 8.86], "O7": [6.91, 4.12, 11.17], "O10": [1.49, 7.1, 0.3], "O11": [7.58, 5.16, 7.21], "O12": [11.09, 8.0, 4.74], "O13": [8.21, 9.83, 9.63], "O15": [11.46, 6.2, 7.29], "O16": [8.99, 3.05, 0.94], "O17": [9.18, 0.71, 8.36], "O18": [0.26, 1.8, 4.97], "O19": [8.72, 5.92, 0.8], "O20": [6.84, 1.52, 10.42], "O21": [9.31, 10.91, 6.18], "O22": [9.08, 6.24, 5.33], "O23": [3.9, 6.1, 8.18], "O24": [5.05, 1.68, 6.84], "O25": [9.97, -0.32, -0.11], "O26": [1.78, 9.03, 4.03], "O27": [10.8, 7.75, 1.11], "O28": [4.25, 11.39, 5.38], "O30": [6.59, 2.46, 1.84], "O33": [5.86, 3.61, 8.94], "O35": [4.74, 3.97, 3.14], "O36": [8.48, 3.16, 9.21], "O40": [9.65, 10.5, 2.09], "O41": [8.3, 8.62, 0.57], "O42": [9.32, 7.53, 8.91], "O46": [11.49, 6.57, 9.87], "O47": [5.99, 2.26, 4.41], "O51": [4.44, 10.29, 8.07], "O53": [4.44, 1.1, 9.59], "O55": [6.78, 8.15, 7.91], "O57": [1.13, 9.82, -0.64], "O58": [2.36, 9.88, 6.54], "O60": [11.01, 2.58, 7.75], "O61": [13.71, 7.66, 6.36], "O62": [10.25, 5.87, 2.97], "O63": [10.69, 1.26, 2.51], "O65": [7.65, 2.53, 6.37], "Te69": [7.68, 4.23, 1.59], "Te70": [2.03, 5.93, 7.66], "Te71": [4.98, 2.04, 2.79], "Te72": [4.46, 9.74, 6.22], "Te73": [6.53, 1.13, 5.83], "Te74": [9.09, 10.4, 0.27], "Te75": [0.23, 5.69, 0.17], "Te76": [0.65, 11.62, -0.59], "Te77": [10.89, 6.15, 4.76], "Te78": [8.06, 4.42, 5.52], "Te81": [9.2, 7.3, 1.98], "Te82": [5.79, 5.34, 8.09], "Te83": [7.7, 8.86, 6.19], "Te86": [10.24, 5.72, 8.62], "Te88": [10.2, 2.35, 9.48], "Te89": [3.77, 3.16, 6.25], "Te93": [7.65, 8.04, 9.59], "Te95": [1.27, 8.17, 2.12], "Te96": [6.23, 12.07, 10.23], "Te98": [0.23, 2.3, 2.75], "Te99": [1.04, 8.81, 5.72], "Si102": [7.02, 3.05, 9.94]}}, {"charge": "0", "unpaired_electrons": 0, "lowest_of_the_charges_tried_at_fermi_levels": "above 0.93 eV and below 2.74 eV", "formation_energy_in_r2scan_ev": -4.86, "bonds_of_the_added_Si": "O at 1.61, O at 1.61, O at 1.63, O at 1.64 Å", "unpaired_electrons_tried_in_either_method": [0], "starts": {"HSE06": 2, "r²SCAN": 10}, "largest_force_ev_per_angstrom": 0.03, "relaxed_positions_of_atoms_that_moved_over_0.15_angstrom": {"O1": [2.29, 4.66, 6.42], "O3": [10.91, 4.18, 9.98], "O5": [5.06, 4.43, 6.54], "O6": [0.47, 11.57, 9.09], "O7": [6.89, 4.11, 11.16], "O8": [8.81, 2.95, 3.72], "O11": [7.56, 5.13, 7.2], "O12": [10.9, 8.07, 4.48], "O15": [11.16, 6.68, 7.06], "O16": [9.05, 3.17, 1.09], "O17": [9.23, 0.6, 8.47], "O19": [8.61, 5.98, 0.65], "O21": [9.45, 10.86, 6.2], "O22": [8.94, 6.12, 5.1], "O23": [3.85, 6.63, 7.76], "O24": [4.99, 1.63, 6.86], "O25": [10.13, -0.08, 0.42], "O27": [10.73, 7.77, 0.83], "O33": [6.0, 3.55, 8.87], "O36": [8.57, 3.17, 9.28], "O40": [9.54, 10.22, 1.97], "O41": [8.22, 8.61, 0.31], "O42": [9.22, 7.48, 9.0], "O44": [9.8, 3.9, 6.06], "O57": [1.19, 9.9, -0.32], "O60": [11.08, 2.61, 7.9], "O61": [13.53, 7.54, 5.8], "O62": [10.17, 5.95, 2.76], "O63": [10.69, 1.34, 2.73], "O64": [6.45, 7.59, 5.29], "O65": [7.63, 2.4, 6.43], "Te69": [7.7, 4.38, 1.54], "Te70": [2.09, 6.23, 7.39], "Te73": [6.47, 1.05, 5.87], "Te77": [10.76, 6.21, 4.55], "Te79": [9.62, 10.65, 4.25], "Te82": [5.86, 5.29, 8.02], "Te83": [7.6, 8.72, 6.29], "Te86": [10.22, 5.92, 8.45], "Te88": [10.3, 2.46, 9.66], "Te89": [3.65, 3.12, 6.35], "Te90": [8.78, 1.52, 2.52], "Te93": [7.46, 7.98, 9.67], "Si102": [7.09, 3.03, 9.94]}}, {"charge": "−1", "unpaired_electrons": 1, "carriers": "some trapped elsewhere in the film", "formation_energy_in_r2scan_ev": -2.53, "correction_included_in_hse06_ev": 0.18, "bonds_of_the_added_Si": "O at 1.61, O at 1.61, O at 1.63, O at 1.64 Å", "atoms_with_most_spin": [{"atom": "Te82", "spin": 0.54, "from_the_added_atom_angstrom": 3.1, "bonds": "O at 1.92, O at 1.96, O at 2.09 Å"}, {"atom": "O5", "spin": 0.14, "from_the_added_atom_angstrom": 4.1, "bonds": "Te at 1.87, Te at 2.09 Å"}], "unpaired_electrons_tried_in_either_method": [1], "starts": {"HSE06": 2, "r²SCAN": 18}, "largest_force_ev_per_angstrom": 0.027, "relaxed_positions_of_atoms_that_moved_over_0.15_angstrom": {"O1": [2.85, 4.89, 6.33], "O3": [10.96, 4.17, 10.0], "O5": [5.44, 4.24, 6.54], "O6": [0.46, 11.54, 9.06], "O7": [6.9, 4.06, 11.26], "O8": [8.83, 2.91, 3.7], "O11": [7.72, 5.14, 7.26], "O12": [10.86, 8.08, 4.45], "O15": [10.96, 6.78, 7.06], "O16": [9.08, 3.15, 1.1], "O17": [9.22, 0.61, 8.46], "O19": [8.59, 5.97, 0.68], "O22": [8.89, 6.13, 5.05], "O23": [3.44, 7.22, 7.96], "O24": [5.08, 1.49, 6.92], "O27": [10.71, 7.77, 0.82], "O33": [6.03, 3.52, 8.95], "O36": [8.6, 3.17, 9.36], "O41": [8.2, 8.63, 0.34], "O42": [9.16, 7.49, 9.1], "O43": [6.31, 10.07, 6.41], "O60": [11.07, 2.63, 7.88], "O62": [10.19, 5.94, 2.75], "O64": [6.44, 7.57, 5.28], "Te69": [7.73, 4.34, 1.62], "Te70": [2.05, 6.19, 7.4], "Te73": [6.55, 0.99, 5.89], "Te77": [10.72, 6.22, 4.57], "Te78": [8.03, 4.24, 5.53], "Te79": [9.62, 10.63, 4.25], "Te82": [6.07, 5.33, 8.21], "Te83": [7.58, 8.71, 6.28], "Te88": [10.34, 2.46, 9.67], "Te89": [3.92, 3.16, 6.34], "Te93": [7.4, 8.03, 9.69], "Si102": [7.12, 3.01, 10.02]}}, {"charge": "−2", "unpaired_electrons": 0, "carriers": "some trapped elsewhere in the film", "lowest_of_the_charges_tried_at_fermi_levels": "above 2.74 eV", "formation_energy_in_r2scan_ev": -0.39, "correction_included_in_hse06_ev": 0.52, "bonds_of_the_added_Si": "O at 1.60, O at 1.62, O at 1.63, O at 1.64 Å", "trapped_pairs": [{"what": "a pair of electrons", "mainly_on": [{"atom": "Te82", "share": 0.55, "from_the_added_atom_angstrom": 3.1, "bonds": "O at 1.96, O at 2.00, O at 2.43 Å"}]}], "other_minima": [{"uncorrected_energy_over_this_in_hse06_ev": 0.51, "unpaired_electrons": 0, "carriers": "on or beside the defect"}, {"uncorrected_energy_over_this_in_hse06_ev": 0.56, "unpaired_electrons": 2}], "unpaired_electrons_tried_in_either_method": [0, 2], "starts": {"HSE06": 3, "r²SCAN": 23}, "largest_force_ev_per_angstrom": 0.04, "relaxed_positions_of_atoms_that_moved_over_0.15_angstrom": {"O3": [10.96, 4.19, 10.01], "O5": [5.61, 4.07, 6.31], "O6": [0.49, 11.58, 9.03], "O7": [6.93, 4.03, 11.33], "O8": [8.82, 2.83, 3.7], "O11": [7.68, 5.14, 7.42], "O12": [10.95, 8.08, 4.5], "O13": [7.88, 9.85, 9.29], "O15": [10.94, 6.81, 7.16], "O16": [9.11, 3.11, 1.11], "O17": [9.25, 0.66, 8.44], "O18": [0.22, 2.03, 5.08], "O19": [8.59, 5.96, 0.76], "O22": [8.79, 6.38, 5.2], "O23": [3.16, 7.23, 8.24], "O24": [5.03, 1.41, 6.88], "O27": [10.72, 7.74, 0.93], "O33": [6.03, 3.57, 9.01], "O35": [4.65, 3.87, 3.26], "O36": [8.6, 3.18, 9.37], "O39": [4.44, 6.7, 3.78], "O42": [9.13, 7.52, 9.18], "O43": [6.32, 10.06, 6.38], "O44": [9.61, 3.94, 6.1], "O45": [3.25, 2.9, 8.04], "O46": [11.58, 6.61, 9.69], "O49": [2.0, 3.83, 2.2], "O60": [11.06, 2.7, 7.87], "O62": [10.11, 5.93, 2.89], "O63": [10.75, 1.24, 2.71], "O64": [6.38, 7.59, 5.28], "O65": [7.64, 2.3, 6.48], "Te69": [7.77, 4.28, 1.69], "Te73": [6.5, 0.9, 5.86], "Te77": [10.57, 6.23, 4.73], "Te78": [7.71, 4.18, 5.75], "Te79": [9.65, 10.62, 4.28], "Te82": [6.08, 5.51, 8.5], "Te83": [7.59, 8.67, 6.24], "Te86": [10.09, 5.99, 8.55], "Te88": [10.34, 2.47, 9.65], "Te89": [3.99, 3.2, 6.29], "Te90": [8.82, 1.41, 2.51], "Te91": [10.37, 2.04, 6.17], "Te93": [7.37, 8.14, 9.71], "Te98": [0.21, 2.35, 2.84], "Te100": [3.02, 0.99, 8.73], "Si102": [7.12, 3.03, 10.05]}}]}